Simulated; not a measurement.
{"material": "an amorphous solid of 55.0% SiO₂, 25.0% Na₂O, 11.0% CaO, 8.0% MgO, 1.0% Al₂O₃ by moles", "nominal_atomic_percent": {"Al": 0.71, "Ca": 3.89, "Mg": 2.83, "Na": 17.67, "O": 55.48, "Si": 19.43}, "how_its_cells_were_made": "The learned potential PET-MAD-S 1.6 cooled 6 melts of about 100 atoms (starting temperature 3600 to 4000 K) at 79 to 87 K/ps, with its pressure corrected to DFT's, to 45% of their starting temperature, and then to 300 K in a few ps. VASP, in r²SCAN+rVV10 without spin, then relaxed each glass's atoms and volume at 0 K. Springs kept the hot anions from pairing. So fast a quench leaves more disorder than a real glass has, and the composition may really crystallise or unmix.", "cell": "Number 2 of 6. One cell's values scatter about the glass's.", "atoms_in_the_cell": {"Ca": 4, "Mg": 3, "Na": 18, "O": 56, "Si": 20}, "structure": {"method": "A learned potential's quench, last relaxed in r²SCAN+rVV10 by our DFT code.", "cubic_cell_side_angstrom": 11.518, "positions_angstrom": {"Ca": [[6.11, 7.29, 3.56], [6.96, 10.32, 6.29], [2.01, 3.72, 6.65], [10.68, 11.41, 4.75]], "Mg": [[9.12, 7.48, 4.83], [0.4, 2.52, 3.77], [0.33, 6.69, 1.05]], "Na": [[2.25, 11.11, 7.75], [4.57, 3.33, 3.35], [0.54, 7.36, 7.36], [9.8, 9.3, 8.01], [9.59, 8.81, 0.39], [0.81, 1.31, 0.74], [2.61, 8.56, 9.64], [5.34, 1.65, 6.61], [5.98, 10.78, 9.71], [0.4, 8.45, 3.53], [3.88, 5.61, 11.46], [3.48, 6.15, 3.16], [10.66, 3.01, 6.42], [2.84, 8.66, 5.14], [9.07, 0.51, 10.63], [4.54, 10.73, 4.24], [0.67, 4.75, 9.66], [10.49, 3.88, 0.56]], "O": [[1.25, 5.77, 2.74], [7.27, 0.3, 8.12], [10.52, 6.17, 3.91], [3.29, 4.32, 1.8], [6.35, 0.54, 4.94], [6.26, 11.52, 2.38], [2.65, 5.75, 9.18], [7.33, 11.04, 11.44], [11.01, 2.25, 10.69], [4.1, 8.66, 3.12], [3.0, 8.48, 0.58], [9.47, 7.3, 6.7], [6.19, 8.57, 8.14], [9.24, 4.17, 2.53], [0.6, 4.28, 4.93], [3.52, 2.83, 5.28], [0.77, 3.25, 2.01], [5.32, 6.23, 9.02], [1.24, 5.2, 0.27], [9.77, 1.42, 8.56], [9.9, 9.1, 3.81], [1.31, 10.24, 4.35], [6.33, 6.43, 6.63], [2.12, 10.67, 1.77], [8.31, 2.22, 6.65], [7.58, 2.19, 3.15], [8.16, 6.57, 3.29], [4.08, 10.05, 8.67], [1.17, 1.66, 5.46], [0.52, 2.89, 8.23], [7.8, 9.39, 1.97], [10.66, 6.06, 8.7], [4.87, 9.39, 6.07], [1.25, 6.91, 5.13], [2.89, 0.78, 3.64], [0.32, 0.66, 2.9], [3.64, 7.68, 7.65], [1.41, 10.15, 10.85], [7.48, 8.92, 4.57], [10.0, 6.3, 1.26], [10.29, 10.15, 10.18], [6.26, 3.87, 6.56], [4.01, 5.15, 6.97], [0.6, 0.38, 9.15], [0.45, 8.57, 1.24], [10.03, 2.25, 4.27], [3.49, 0.38, 6.21], [5.14, 5.42, 4.52], [8.8, 4.71, 7.31], [5.34, 9.58, 0.89], [8.21, 4.1, 4.86], [0.69, 9.36, 8.44], [8.52, 11.27, 3.65], [5.02, 6.96, 1.46], [9.27, 11.2, 6.58], [7.99, 6.7, 8.76]], "Si": [[0.57, 5.74, 4.28], [7.14, 0.68, 3.58], [8.43, 9.63, 3.47], [6.53, 6.97, 8.18], [5.4, 5.19, 6.06], [0.26, 10.34, 9.64], [1.69, 9.47, 0.77], [7.88, 3.75, 6.4], [6.69, 10.43, 1.21], [3.84, 6.17, 8.27], [2.78, 1.38, 5.22], [8.65, 0.85, 7.52], [9.32, 6.19, 7.87], [4.63, 9.04, 7.6], [1.72, 4.47, 1.65], [11.28, 1.82, 9.17], [9.41, 5.82, 2.66], [8.81, 3.12, 3.71], [1.64, 11.3, 3.2], [4.37, 8.42, 1.54]]}}, "density": {"method": "The volume that VASP's r²SCAN+rVV10 gave after the learned potential's quench.", "known_error": "It was 4% from the measured density (root mean square) in 45 oxide glasses and dense films.", "caution": "Some of these results are doubtful; see the notes after them.", "g_per_cm3": 2.29, "notes_on_the_results": {"caution": ["In this cell, 6.9% of the volume lies over 2.2 Å from any atom, where another cell of this glass has 0%. Such holes can put the density, the conductivity and the dielectric constants far under a dense film's."]}}, "thermal_conductivity": {"method": "Calculated by the harmonic theory of Allen and Feldman, in r²SCAN+rVV10 without spin, by our plane-wave PAW DFT code. That relaxed the cell's atoms again at its volume, to 0.003 eV/Å, and found its force constants by perturbation theory, at 500 eV and Γ. They were interpolated to 4×4×4 wavevectors, with the long-ranged forces of the Born charges. A mode's diffusivity sums its couplings to the others by the heat flux, and we gave that sum's delta function a Gaussian's standard deviation of 1.1 meV, which is four spacings of the lower half of the modes. The modes have Bose–Einstein statistics, and the structure is frozen at every temperature. Anharmonicity, the long free paths of sound waves, any electrons' heat and a film's interfaces are left out.", "known_error": "It usually reads low, and it failed its check on films. For about 55 bulk oxide glasses at room temperature, it gave a median 0.8 of the measured value, and 0.65 to 1.1 for eight in ten. About a quarter of those were measured as diffusivities, which we multiplied by our own heat capacities. For 19 oxide and nitride films the median was 0.8 too, but that range was 0.5 to 1.6, and it predicted the changes between one laboratory's films no better than assuming none. In–Zn and In–Ga–Zn oxides read 0.45 to 0.75, and no oxide of Hf or Zr could be checked. Other temperatures are nearly unchecked, and the cold values can be much lower still, as Si₃N₄'s was at 100 K.", "at_300_k_w_per_m_k": 0.629, "along_x_y_and_z_at_300_k_w_per_m_k": [0.636, 0.719, 0.533], "by_temperature_w_per_m_k": {"100 K": 0.379, "150 K": 0.488, "200 K": 0.553, "250 K": 0.597, "300 K": 0.629, "400 K": 0.672, "500 K": 0.699, "600 K": 0.716}}, "dielectric_response": {"method": "Perturbation theory in r²SCAN+rVV10 by our DFT code, on a shifted 2×2×2 mesh, with the ions' part from the harmonic modes at Γ. One soft mode can dominate that part in a cell.", "known_error": "These weren't themselves checked against measurements. In 356 oxide cells both constants were a median 2% above those of a method in VASP, whose static constant erred by about 25% against measured oxides. That one was 1.6 to 1.8 times too high for five of nine films with much La or Zr, and only 0.4 to 0.6 of the four highest measured constants, those of Nb₂O₅, SrTa₂O₆, LaLuO₃ and a bismuth borate.", "electronic_dielectric_constant": 2.2, "static_dielectric_constant": 6.63, "mean_born_charges_e": {"Ca": 2.22, "Mg": 1.82, "Na": 1.04, "O": -1.6, "Si": 2.82}}, "run_times": ["r²SCAN+rVV10 relaxation, perturbation theory with a field and Allen–Feldman sums in our DFT code (101 atoms): 662 s on 16 vCPUs (AMD EPYC)."]}